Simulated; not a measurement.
{"formula": "SrIrGa2", "space_group": "Pmmn", "property": "orbital make-up of the electronic states", "method": {"name": "r²SCAN, with Löwdin's projections of the states", "program": "our DFT code", "known_error": "In our tests on 61 crystals, our DFT code and VASP agreed within 0.05 eV on a centre and 1 point on a share nine times in ten, but another choice of orbitals often changes a share by 10 to 60% of itself, and typically moves a centre by 0.1 eV, or by 0.3 for an early metal's d and 0.7 for a metal's p."}, "notes": ["Our DFT code projects the states on free atoms' orbitals, made orthogonal by Löwdin's method, and our own script averages over energy, so counts and shares are approximate.", "A shell's centre is the mean energy of the middle 80% of its filled states, over all its element's atoms, and its marks are the means around their 10% and 90% points. Its count includes its share of the bonds, so a formally empty shell has one too.", "Energies are from the Fermi level, and states are counted down to −12 eV, or −17 for Ga 4s and Ga 4p. A shell may have gaps between its marks, so its centre is a mean and needn't be a level. Weight in a distant band can pull a mark far out, and the centre too.", "Densities of states are of both spins, and are converged to about 5%, except beside narrow peaks and in dips. Those at the Fermi level are averaged over about 0.1 eV, so beside a steep edge they take in its tail.", "The rest of the states lies in shells that aren't named, such as most elements' outer s, or in no orbital, as between the atoms. Most metals' empty p shells aren't projected on, so their neighbours' counts and shares take in part of that weight.", "The empty d shell of Sr is projected on for the shares, and not for the counts.", "The d shell of Sr is wide enough to take in part of the neighbours' states, so its weight at the Fermi level can be too high.", "These states are calculated without spin–orbit coupling, which would split Ir 5d."], "caution": "The crystal's structure or ground state is in some doubt; see the notes after the results.", "structure": {"origin_choice": 2, "cell": {"a": 4.244, "b": 6.67, "c": 6.134}, "sites": [["Sr", "2a", 0.25, 0.25, 0.0996], ["Ir", "2b", 0.25, 0.75, 0.3542], ["Ga", "4e", 0.25, 0.0413, 0.6213]], "relaxed_in": "r²SCAN", "starting_structure": "a calculated one from the Alexandria database"}, "values": {"filled_shells": {"Ir 5d": {"electrons_per_atom": 8.2, "centre_eV": -2.61, "lower_mark_eV": -4.7, "upper_mark_eV": -1.2}, "Ga 4s": {"electrons_per_atom": 1.2, "centre_eV": -6.72, "lower_mark_eV": -9.6, "upper_mark_eV": -1.9}, "Ga 4p": {"electrons_per_atom": 2.3, "centre_eV": -3.28, "lower_mark_eV": -7.6, "upper_mark_eV": -0.5}}, "states_at_the_fermi_level_per_eV_per_atom": 0.48, "mean_states_per_eV_per_atom_in_ranges_from_the_fermi_level": {"−1.5 to 0 eV": 0.5, "−0.3 to 0 eV": 0.45, "0 to 0.3 eV": 0.48, "0 to 1.5 eV": 0.47}, "shares_at_the_fermi_level_percent": {"Ga 4p": 40, "Sr 4d": 28, "Ir 5d": 22, "Ga 4s": 4, "the rest": 7}, "states_at_the_fermi_level_per_eV_per_atom_of_its_element": {"Sr 4d": 0.53, "Ir 5d": 0.42, "Ga 4s": 0.034, "Ga 4p": 0.38}}, "ground_state": {"method": "r²SCAN", "program": "our DFT code", "energy_above_hull_meV_per_atom": 46, "magnetic_order": "none"}, "notes_on_the_results": {"notes": ["Within 1.5 eV of the Fermi level the density of states, per eV and atom and averaged over about 0.1 eV, is highest (0.60) at +1.05 eV. Within 1.5 eV of the Fermi level it is lowest (0.33) at the upper end of that range.", "The remaining notes are on the crystal's structure and ground state.", "Another structure of this formula, one built by analogy with a form of SrIrIn₂, in space group Cmcm, lies 18 meV per atom below the crystal."]}, "run_times": {"this_property": ["Our DFT code, r²SCAN single point with density of states, 2 runs (8 atoms, 324 k-points, 1,760-point k-mesh for the density of states): 14 to 19 s each on 16 vCPUs.", "Of these, the runs added for the analysis of the shells (methods run: r²SCAN) used 5.1 vCPU-minutes.", "Of these, the runs added for the analysis of the Fermi level (methods run: r²SCAN) used 3.7 vCPU-minutes.", "A calculation may also rest on runs that weren't added for it."]}}